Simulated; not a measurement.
{"formula": "Ba3V2O8", "space_group": "R-3m", "property": "the electronic and static permittivities, Born charges and optical vibrations at Γ", "method": {"name": "the dielectric response, starting from the crystal as relaxed in r²SCAN+D4", "program": "our DFT code", "run_in": "r²SCAN+D4", "as_run": ["Our DFT code calculated the response to a field by perturbation theory in r²SCAN, and the vibrations at Γ from displacements in r²SCAN+D4, for the relaxed crystal."], "by_quantity": ["birefringence: r²SCAN, of the electrons alone, at long wavelengths; in size", "electronic permittivity: r²SCAN", "refractive index: r²SCAN, of the electrons alone, at long wavelengths"], "in_general": "Perturbation theory gives the electronic permittivity and, except in most magnets, the Born charges. Where it can't take the ground state's functional, another stands in. Harmonic vibrations give the ions' part. Against measurements, r²SCAN's electronic permittivity was typically 5% off (HSE06's 2%), at worst 31% high or 66% low, and the top frequency 3%. Across 120 crystals, r²SCAN's static permittivity was typically 4% off below 20, and 21% above. Our DFT code gives the electrons' response and force constants. A repeat uses VASP. Our own scripts take slopes where runs give only forces or Berry phases, impose symmetry and sum rules, find the modes, and apply Gonze and Lee's formulas."}, "notes": ["Our DFT code calculated the response to a field by perturbation theory in r²SCAN, and the vibrations at Γ from displacements in r²SCAN+D4, for the relaxed crystal."], "values": {"electronic_permittivity": "3.7 (in r²SCAN)", "static_permittivity": 18.5, "refractive_index": "1.923 (in r²SCAN)", "birefringence": "0.011 (in r²SCAN)", "lowest_optical_vibration_at_Γ_in_cm⁻¹": 43, "highest_vibration_at_Γ_without_the_longitudinal_shift_in_cm⁻¹": 875, "highest_vibration_at_Γ_with_the_longitudinal_shift_in_cm⁻¹": 938}, "structure": {"cell": {"a": 5.772, "c": 21.295}, "sites": [["Ba", "3a", 0, 0, 0], ["Ba", "6c", 0, 0, 0.205], ["V", "6c", 0, 0, 0.4071], ["O", "6c", 0, 0, 0.3275], ["O", "18h", 0.1613, 0.8387, 0.5656]], "relaxed_in": "r²SCAN+D4", "starting_structure": "a measured one from the Crystallography Open Database"}, "notes_on_the_results": {"notes": ["Electronic permittivity ε∞, with the ions held: 3.68 in the plane of a and b and 3.73 along c, with a mean of 3.70. Well below the gap and above the vibrations, the mean gives a refractive index of 1.923, and the birefringence is 0.011, with the higher index for a field along c.", "Born charges in e, as means over directions: Ba1 +2.75, Ba2 +3.03 (principal values +2.81, +2.81 and +3.48), V +3.39, O1 −1.82 (principal values −3.51, −0.98 and −0.98), O2 −1.99 (principal values −3.32, −1.34 and −1.32).", "Static permittivity, with the ions free and the cell held: 22.6 in the plane of a and b and 10.1 along c, with a mean of 18.5. Of the 14.8 that the ions add to the mean, 5.88 comes from the vibration at 43 cm⁻¹ (kinetic energy 66% Ba and 32% O), 5.03 from that at 106 cm⁻¹ (52% Ba, 36% O and 12% V) and 1.72 from that at 166 cm⁻¹ (36% Ba, 33% O and 30% V). The polar vibrations' mean frequency, weighted by what each adds and taken over inverse squares, is 63 cm⁻¹.", "Optical vibrations at Γ, without the longitudinal shift, run from 43 to 875 cm⁻¹, and number 36. The lowest one's kinetic energy is 66% Ba and 32% O, and the highest one's 94% O. With the field that a long polar wave brings, the highest frequency in any direction is 938 cm⁻¹, and that vibration's kinetic energy is 72% O and 27% V."]}, "run_times": {"this_calculation": ["Our DFT code, r²SCAN+D4 finite-difference Γ-point phonons with their ground state (13 atoms, 4×4×4 k-mesh): 67 s on 16 vCPUs (Intel Xeon).", "Our DFT code, r²SCAN DFPT permittivity and Born charges with their ground state (13 atoms, 4×4×4 k-mesh, further k-points of its own for the field's response): 17 s on 16 vCPUs (Intel Xeon).", "Together these used 22 vCPU-minutes."]}}